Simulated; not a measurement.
{"formula": "VPd12Ga3", "space_group": "P4/mmm", "property": "a calculation that gave no result", "of": {"calculation": "a calculation of field gradients", "settings": {"element": "Ga", "spin_orbit": false}}, "method": {"name": "a calculation of field gradients, for the crystal as relaxed in r²SCAN", "program": "dft"}, "notes": ["The remaining notes are on the crystal's structure and ground state.", "r²SCAN can give a metal moments that are too large, or that the real one lacks, and can choose the wrong order."], "structure": {"cell": {"a": 3.875, "c": 15.566}, "sites": [["V", "1a", 0, 0, 0], ["Pd", "1c", 0.5, 0.5, 0], ["Pd", "1d", 0.5, 0.5, 0.5], ["Pd", "2h", 0.5, 0.5, 0.2477], ["Pd", "4i", 0, 0.5, 0.1222], ["Pd", "4i", 0, 0.5, 0.3743], ["Ga", "1b", 0, 0, 0.5], ["Ga", "2g", 0, 0, 0.2541]], "relaxed_in": "r²SCAN", "starting_structure": "a calculated one from the Alexandria database"}, "ground_state": {"method": "r²SCAN", "program": "dft", "energy_above_hull_meV_per_atom": 31, "magnetic_order": "antiferromagnetic"}, "notes_on_the_results": {"notes": ["The electrons settled in another state when they were calculated again."]}, "run_times": {"this_calculation": ["r²SCAN single point with electric field gradients, 3 runs (32 atoms, 256 k-points, spin-polarised): 72 s to 2.9 min each on 16 vCPUs, summing to 5.4 min."]}}